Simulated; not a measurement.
{"material": "Pmmn Ag₃Sn(100) on R-3m LiPb(11-20)", "family": "joints between two conductors", "design": {"substrate": "LiPb", "film": "Ag3Sn", "fit": 1}, "method": "One abrupt interface between two stoichiometric slabs in vacuum, at 0 K, with the film strained to the substrate. Indices are on the axes of each space group's standard setting. Each crystal was relaxed beforehand in r²SCAN+rVV10 in VASP. The learned potential PET-MAD ranked its faces and endings, and with D3 chose the arrangement, and but for magnetic metals and some other magnets set the film's thinning and inner displacements and each slab's far face, which DFT holds as they are. r²SCAN+rVV10 in our DFT code (PAW, 480 eV, dipole correction) relaxed up to 6 Å on each side of the interface, and the same atoms of each slab alone, for up to three pairs of endings. The values are those of the pair with the highest work of separation less the cost of its two cuts, which is the potential's less what the bare slabs gain in DFT.", "check_against_measurements": {"summary": "The works were compared with published values for 30 pairs. The 6 pairs of solid elements, whose values rest on estimated surface energies, were 0.27 J/m² off (root mean square), but the 24 of a metal on a carbide, nitride or boride, mostly measured as liquid drops and then raised by 28% (the median by which the solid metals' calculated surface energies exceed their liquids' measured surface tensions), were 1.3 J/m² too high on average, and their differences hardly beat predicting none (1.15 against 1.26 J/m²). The work functions of 41 faces, nearly all of elements, were 0.31 eV off, and 0.11 eV too low on average. Works between other compounds, and the distance, are unchecked. About a fifth of the library was added after this comparison: most of its magnets, ordered alloys and semimetals, every crystal of over 24 atoms, and those with Pr, Nd or a noble gas.", "properties": {"work of separation": {"bar": "missed, with an error in a change of 1.18 J/m², against a bar of 0.45 and 1.44 for predicting no change", "least_change_taken_as_resolved": "1.45 J/m²"}, "contact potential": {"bar": "missed, with an error in a change of 0.41 eV, against a bar of 0.30 and 0.82 for predicting no change", "least_change_taken_as_resolved": "0.45 eV"}}}, "warnings": ["Nothing tests how far the two crystals would react in time, or whether this interface could be grown. Other faces, endings or oxygen contents can give very different values."], "substrate": {"formula": "LiPb", "space_group": "R-3m", "lattice_lengths_A": [4.973, 4.973, 6.115], "face": "(11-20)", "cells_in_the_ending": 1, "outer_planes_before_relaxing": "LiPb, LiPb at 2.5 Å", "on_the_relaxed_bare_face": "each element's outermost atom lies at a depth of 0.0 Å for Li and 0.0 Å for Pb", "bare_work_function_eV": 3.86}, "film": {"formula": "Ag3Sn", "space_group": "Pmmn", "lattice_lengths_A": [4.764, 6.022, 5.165], "face": "(100)", "cells_in_the_ending": 1, "outer_planes_before_relaxing": "Ag₃Sn, Ag₃Sn at 2.4 Å", "on_the_relaxed_bare_face": "each element's outermost atom lies at a depth of 0.0 Å for Sn and 0.1 Å for Ag", "note": "The lattice lengths are the unstrained crystal's, and the bare levels the strained film's.", "bare_work_function_eV": 4.51}, "fit": "3 cells of Ag₃Sn(100) on 5 of LiPb(11-20), with [001] along [1-102], in 87.8 Å² and 110 atoms; the film is strained by −2.5% and −3.5% in the plane and +4.0% along its normal", "values": {"work_of_separation_J_per_m2": 1.17, "shortest_distance_across_A": 2.85, "contact_potential_eV": 0.65}, "standard_errors": {}, "definitions": {"work_of_separation_J_per_m2": "The energy to part the interface into two relaxed slabs, with the film still strained.", "shortest_distance_across_A": "The shortest distance between an atom of the substrate and one of the film.", "contact_potential_eV": "The film's work function less the substrate's, on the bare faces that join."}, "search": ["the learned potential PET-MAD, with D3's dispersion, relaxed 32 placings, and has a work of separation of 1.36 J/m² for this one", "LiPb ends, before relaxing and in one cell of its face, in LiPb, LiPb at 2.5 Å", "Ag₃Sn ends, before relaxing and in one cell of its face, in Ag₃Sn, Ag₃Sn at 2.4 Å"], "other_endings": [], "bonding": "shortest distance across 2.85 Å (Ag–Li, the film's atom first); contacts within 1.17 times their covalent radii and 0.7 Å of both atoms' shortest: Ag–Li 11.4 per nm² at 2.85–3.17 Å, Sn–Li 3.4 per nm² at 2.94–3.01 Å, Ag–Pb 10.3 per nm² at 2.96–3.13 Å, Sn–Pb 2.3 per nm² at 3.13–3.14 Å", "structure": {"cell_A": [[0.019, 4.986, 0.0], [-17.606, 0.0, 0.0], [0.0, 0.0, 35.84]], "symbols": "Li Pb Li Pb Li Pb Li Pb Li Pb Li Pb Li Pb Li Pb Li Pb Li Pb Li Pb Li Pb Li Pb Li Pb Li Pb Li Pb Li Pb Li Pb Li Pb Li Pb Li Pb Li Pb Li Pb Li Pb Li Pb Ag Ag Ag Sn Ag Ag Ag Sn Ag Ag Ag Sn Ag Ag Ag Sn Ag Ag Ag Sn Ag Ag Ag Sn Ag Ag Ag Sn Ag Ag Ag Sn Ag Ag Ag Sn Ag Ag Ag Sn Ag Ag Ag Sn Ag Ag Ag Sn Ag Ag Ag Sn Ag Ag Ag Sn Ag Ag Ag Sn", "substrate_atoms": 50, "positions_from_the_learned_potential_A": [[-14.09, 0.01, 6.61], [-12.32, 2.51, 6.61], [-14.08, 2.51, 9.14], [-12.33, 0.01, 9.06], [-14.08, 0.0, 11.58], [-12.31, 2.49, 11.58], [-14.09, 2.47, 14.03], [-12.31, 4.98, 14.02], [-14.13, 4.84, 16.57], [-12.34, 2.39, 16.45], [-10.57, 0.01, 6.61], [-8.8, 2.51, 6.61], [-10.56, 2.51, 9.14], [-8.81, 0.01, 9.06], [-10.56, 0.0, 11.58], [-8.79, 2.49, 11.58], [-10.54, 2.55, 14.01], [-8.8, 0.09, 14.05], [-10.57, 0.02, 16.64], [-8.86, 2.6, 16.54], [-7.05, 0.01, 6.61], [-5.28, 2.51, 6.61], [-7.04, 2.51, 9.14], [-5.29, 0.01, 9.06], [-7.04, 0.0, 11.58], [-5.27, 2.49, 11.58], [-7.03, 2.6, 14.07], [-5.26, 0.08, 14.05], [-7.02, 0.24, 16.59], [-5.16, 2.62, 16.53], [-3.53, 0.01, 6.61], [-1.76, 2.51, 6.61], [-3.51, 2.51, 9.14], [-1.77, 0.01, 9.06], [-3.52, 0.0, 11.58], [-1.75, 2.49, 11.58], [-3.51, 2.54, 14.0], [-1.74, 4.99, 14.02], [-3.47, 0.06, 16.66], [-1.71, 2.43, 16.45], [-0.01, 0.01, 6.61], [-15.84, 2.51, 6.61], [0.01, 2.51, 9.14], [-15.85, 0.01, 9.06], [-17.61, 0.0, 11.58], [-15.84, 2.49, 11.58], [-17.57, 2.48, 14.03], [-15.82, 4.97, 13.99], [-17.5, 4.87, 16.57], [-15.81, 2.33, 16.53], [-4.02, 3.9, 29.01], [-2.55, 1.39, 28.97], [-5.5, 1.39, 28.97], [-6.95, 3.9, 29.23], [-6.96, 2.2, 26.54], [-2.52, 4.68, 26.56], [-5.52, 4.67, 26.56], [-4.03, 2.16, 26.52], [-4.01, 3.89, 24.06], [-2.57, 1.37, 24.06], [-5.49, 1.36, 24.06], [-6.95, 3.88, 24.06], [-6.96, 2.15, 21.59], [-2.54, 4.68, 21.6], [-5.49, 4.66, 21.62], [-4.03, 2.15, 21.6], [-4.01, 3.82, 19.14], [-2.61, 1.34, 19.11], [-5.48, 1.24, 19.11], [-6.96, 3.76, 19.12], [-15.75, 3.9, 29.01], [-14.29, 1.39, 28.97], [-17.24, 1.39, 28.97], [-1.08, 3.9, 29.23], [-1.09, 2.2, 26.54], [-14.25, 4.68, 26.56], [-17.25, 4.67, 26.56], [-15.76, 2.16, 26.52], [-15.75, 3.89, 24.06], [-14.3, 1.37, 24.06], [-17.23, 1.36, 24.06], [-1.08, 3.88, 24.06], [-1.09, 2.19, 21.55], [-14.29, 4.71, 21.59], [-17.22, 4.71, 21.6], [-15.76, 2.2, 21.59], [-15.76, 3.98, 19.05], [-14.31, 1.44, 19.06], [-17.24, 1.43, 19.08], [-1.09, 3.93, 19.12], [-9.89, 3.9, 29.01], [-8.42, 1.39, 28.97], [-11.37, 1.39, 28.97], [-12.82, 3.9, 29.23], [-12.83, 2.2, 26.54], [-8.39, 4.68, 26.56], [-11.38, 4.67, 26.56], [-9.89, 2.16, 26.52], [-9.88, 3.89, 24.06], [-8.44, 1.37, 24.06], [-11.36, 1.36, 24.06], [-12.82, 3.88, 24.06], [-12.83, 2.2, 21.55], [-8.41, 4.66, 21.61], [-11.37, 4.69, 21.6], [-9.89, 2.15, 21.6], [-9.9, 3.83, 19.15], [-8.44, 1.25, 19.11], [-11.32, 1.36, 19.1], [-12.81, 3.96, 19.1]], "relaxed_positions_A": [[-14.09, 0.01, 6.61], [-12.32, 2.51, 6.61], [-14.08, 2.51, 9.14], [-12.33, 0.01, 9.06], [-14.08, 0.0, 11.58], [-12.31, 2.49, 11.58], [-14.1, 2.47, 14.03], [-12.32, 4.95, 14.09], [-14.14, 4.86, 16.6], [-12.34, 2.43, 16.45], [-10.57, 0.01, 6.61], [-8.8, 2.51, 6.61], [-10.56, 2.51, 9.14], [-8.81, 0.01, 9.06], [-10.56, 0.0, 11.58], [-8.79, 2.49, 11.58], [-10.54, 2.54, 14.02], [-8.8, 0.09, 14.11], [-10.59, 0.06, 16.67], [-8.84, 2.64, 16.55], [-7.05, 0.01, 6.61], [-5.28, 2.51, 6.61], [-7.04, 2.51, 9.14], [-5.29, 0.01, 9.06], [-7.04, 0.0, 11.58], [-5.27, 2.49, 11.58], [-7.03, 2.6, 14.06], [-5.27, 0.1, 14.1], [-7.03, 0.25, 16.62], [-5.22, 2.67, 16.54], [-3.53, 0.01, 6.61], [-1.76, 2.51, 6.61], [-3.51, 2.51, 9.14], [-1.77, 0.01, 9.06], [-3.52, 0.0, 11.58], [-1.75, 2.49, 11.58], [-3.51, 2.55, 14.02], [-1.72, 4.97, 14.1], [-3.49, 0.11, 16.68], [-1.71, 2.47, 16.46], [-0.01, 0.01, 6.61], [-15.84, 2.51, 6.61], [0.01, 2.51, 9.14], [-15.85, 0.01, 9.06], [-17.61, 0.0, 11.58], [-15.84, 2.49, 11.58], [-17.56, 2.48, 14.03], [-15.82, 4.96, 14.04], [-17.49, 4.89, 16.6], [-15.82, 2.37, 16.56], [-4.02, 3.91, 29.08], [-2.56, 1.4, 29.04], [-5.51, 1.4, 29.04], [-6.96, 3.91, 29.29], [-6.97, 2.21, 26.61], [-2.52, 4.68, 26.63], [-5.52, 4.68, 26.62], [-4.03, 2.17, 26.59], [-4.02, 3.9, 24.12], [-2.57, 1.38, 24.12], [-5.49, 1.37, 24.12], [-6.96, 3.89, 24.12], [-6.97, 2.15, 21.63], [-2.54, 4.68, 21.66], [-5.5, 4.67, 21.66], [-4.04, 2.14, 21.64], [-4.01, 3.85, 19.18], [-2.6, 1.35, 19.15], [-5.5, 1.27, 19.14], [-6.96, 3.8, 19.19], [-15.76, 3.91, 29.08], [-14.29, 1.4, 29.04], [-17.25, 1.4, 29.04], [-1.09, 3.91, 29.29], [-1.1, 2.21, 26.61], [-14.26, 4.68, 26.63], [-17.26, 4.68, 26.62], [-15.77, 2.17, 26.59], [-15.75, 3.9, 24.12], [-14.31, 1.38, 24.12], [-17.23, 1.37, 24.12], [-1.09, 3.89, 24.12], [-1.09, 2.18, 21.62], [-14.29, 4.71, 21.63], [-17.22, 4.71, 21.64], [-15.77, 2.19, 21.63], [-15.76, 3.97, 19.09], [-14.31, 1.42, 19.11], [-17.24, 1.41, 19.13], [-1.1, 3.93, 19.16], [-9.89, 3.91, 29.08], [-8.43, 1.4, 29.04], [-11.38, 1.4, 29.04], [-12.83, 3.91, 29.29], [-12.83, 2.21, 26.61], [-8.39, 4.68, 26.63], [-11.39, 4.68, 26.62], [-9.9, 2.17, 26.59], [-9.89, 3.9, 24.12], [-8.44, 1.38, 24.12], [-11.36, 1.37, 24.12], [-12.82, 3.89, 24.12], [-12.84, 2.19, 21.61], [-8.42, 4.67, 21.67], [-11.38, 4.69, 21.66], [-9.9, 2.15, 21.65], [-9.91, 3.87, 19.19], [-8.44, 1.28, 19.15], [-11.34, 1.37, 19.15], [-12.82, 3.95, 19.15]], "largest_force_eV_per_A": 0.015}, "run_times": ["structure search with the learned potential PET-MAD and D3 (110 atoms): 96 s on 16 vCPUs (AMD EPYC).", "r²SCAN+rVV10 relaxation of a slab in our DFT code, 3 runs (50 to 110 atoms): 48 to 1,093 s each on 16 vCPUs (AMD EPYC, Intel Xeon).", "r²SCAN+rVV10 single point of a slab in our DFT code, 3 runs (50 to 110 atoms): 31 to 334 s each on 16 vCPUs (AMD EPYC)."]}